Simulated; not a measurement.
{"formula": "La2Si2O7", "space_group": "P2_1/c", "property": "core-level shift in X-ray photoemission", "of": {"line": "O 1s", "reference": "IrO₂, in space group 136"}, "method": {"name": "r²SCAN without spin–orbit coupling, with a core electron taken out of one atom in a supercell of 88 atoms, and the valence electrons relaxed (ΔSCF). Our own script subtracts the reference crystal's result", "program": "VASP 6.6.1, with our DFT code and pydefect 0.10.1 for a charged supercell's images", "known_error": "In our tests on 16 lines of oxides with a gap, 11 shifts were 0.4 to 1.5 eV above the measured ones, by 1.1 on average, and the others, which were Ti's and those of the narrow-gap Bi₂O₂Se, were up to 0.8 below them."}, "notes": ["The hole leaves the supercell charged. The screening part includes a correction of +0.57 eV for its periodic images, with the electrons' permittivity of 3.2 that our DFT code gives in r²SCAN.", "Counted from the valence band's top, as the known error's measurements of such crystals are too, a shift tells as much of that top as of the atom's charge. Counted from the Fermi level, as most spectra are, the line would lie higher by up to that top's real distance from the conduction band. The top is r²SCAN's, whose error differs between kinds of state, so a small shift between two crystals with unlike tops may be the functional's.", "The sites of O are numbered as the structure lists them, and a value without a site is the mean over its atoms.", "A positive shift is a higher binding energy than the reference's. The initial-state part is from the level's depth in the ground state, and the screening part is positive where the hole is screened less well than in the reference. Satellites, vibrations and surfaces are left out.", "The level's depth is from the crystal's own cell, and the screening part from two runs of the supercell with the same settings, with the hole and without. There the hole's atom is a species of its own, and the others may have softer PAW files.", "The reference was calculated at its measured structure.", "The remaining notes are on the crystal's structure and ground state.", "The gap in r²SCAN is typically 20 to 30% too narrow, by our tests."], "caution": "The crystal's structure or ground state is in some doubt; see the notes after the results.", "values": {"binding_energy_from_the_valence_band_top_eV": 528.31, "binding_energy_shift_eV": -1.69, "initial_state_part_eV": -4.05, "screening_part_eV": 2.36, "binding_energy_from_the_valence_band_top_by_site_eV": {"O1": 528.24, "O2": 528.0, "O3": 528.0, "O4": 528.12, "O5": 528.08, "O6": 529.38, "O7": 528.32}, "binding_energy_shift_by_site_eV": {"O1": -1.76, "O2": -2.0, "O3": -2.0, "O4": -1.88, "O5": -1.92, "O6": -0.62, "O7": -1.68}, "initial_state_part_by_site_eV": {"O1": -4.0, "O2": -4.27, "O3": -4.28, "O4": -4.13, "O5": -4.25, "O6": -3.54, "O7": -3.89}, "screening_part_by_site_eV": {"O1": 2.24, "O2": 2.27, "O3": 2.28, "O4": 2.25, "O5": 2.33, "O6": 2.92, "O7": 2.21}, "counted_from": "the valence band's top", "reference_counted_from": "the Fermi level"}, "structure": {"cell": {"a": 5.444, "b": 8.794, "c": 14.23, "beta": 112.09}, "sites": [["La", "4e", 0.0201, 0.189, 0.2673], ["La", "4e", 0.346, 0.1097, 0.5891], ["Si", "4e", 0.2945, 0.7431, 0.028], ["Si", "4e", 0.4113, 0.5094, 0.6795], ["O", "4e", 0.0754, 0.6529, 0.0598], ["O", "4e", 0.2277, 0.7339, 0.9077], ["O", "4e", 0.2462, 0.5856, 0.7417], ["O", "4e", 0.2738, 0.035, 0.7538], ["O", "4e", 0.3345, 0.1683, 0.1734], ["O", "4e", 0.3315, 0.5821, 0.5668], ["O", "4e", 0.4294, 0.1445, 0.4208]], "relaxed_in": "r²SCAN", "starting_structure": "a calculated one from the Materials Project"}, "ground_state": {"method": "r²SCAN", "program": "our DFT code", "energy_above_hull_meV_per_atom": 5, "magnetic_order": "none"}, "notes_on_the_results": {"notes": ["The remaining notes are on the crystal's structure and ground state.", "The crystal lies 5 meV per atom above another structure of this formula, in space group P4_1."]}, "run_times": {"this_property": ["Our DFT code, r²SCAN DFPT permittivity and Born charges with their ground state (44 atoms, 20 k-points, further k-points of its own for the field's response): 27 s on 16 vCPUs (AMD EPYC).", "pydefect, image-charge correction: 1 s on 4 vCPUs (Intel Xeon).", "Its runs, timed or not, include those on its reference."]}}